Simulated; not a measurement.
{"formula": "Rb4InSbBr12", "space_group": "P4/mmm", "property": "spin–orbit splittings at the band edges", "method": {"name": "r²SCAN with spin–orbit coupling", "program": "dft", "known_error": "In our tests on 11 semiconductors with no atom heavier than tellurium, r²SCAN's split-off energies were typically 5% under the measured ones (in Carrier and Wei, arXiv:cond-mat/0403409), while its gaps are usually too narrow, and its spin splittings have had only one test against measurement (Sakano et al., arXiv:1205.3005)."}, "notes": ["The bands, and so the gap, were made self-consistent with spin–orbit coupling, with no atom moved.", "The crystal has an inversion, which with time reversal keeps every level twofold, so no band's spins are split."], "caution": "The crystal's structure or ground state is in some doubt; see the notes after the results.", "values": {"r²SCAN_gap_without_the_coupling_eV": 0.38, "r²SCAN_gap_with_the_coupling_eV": 0.37, "valence_top_at": "Γ", "conduction_bottom_at": "Γ", "valence_spin_splitting_meV": 0, "valence_spin_splitting_coefficient_α_eV_Å": 0, "conduction_spin_splitting_meV": 0, "conduction_spin_splitting_coefficient_α_eV_Å": 0}, "structure": {"cell": {"a": 7.537, "c": 10.445}, "sites": [["Rb", "4i", 0, 0.5, 0.2267], ["In", "1a", 0, 0, 0], ["Sb", "1d", 0.5, 0.5, 0.5], ["Br", "2g", 0, 0, 0.2589], ["Br", "2h", 0.5, 0.5, 0.2538], ["Br", "4j", 0.2505, 0.2505, 0], ["Br", "4k", 0.2578, 0.2578, 0.5]], "relaxed_in": "r²SCAN+rVV10", "starting_structure": "a guess, made by putting other elements into another crystal's structure, and relaxing or resizing it with learned potentials"}, "ground_state": {"method": "r²SCAN+rVV10", "program": "dft", "energy_above_hull_meV_per_atom": 0, "magnetic_order": "none"}, "notes_on_the_results": {"notes": ["Without the coupling, neither edge is a threefold level that lies clear of the other bands, so no split-off energy is given.", "The remaining notes are on the crystal's structure and ground state.", "In r²SCAN+rVV10, a gap as narrow as this crystal's is often half the real one, or less."]}, "run_times": {"this_property": ["r²SCAN single point, 2 runs (18 atoms): 18 s (3×3×3 k-mesh) and 29 s (64 k-points) on 4 vCPUs (Intel Xeon).", "r²SCAN single point with band energies (18 atoms, 36 k-points, bands at 64 k-points): 13 s on 16 vCPUs (Intel Xeon).", "r²SCAN single point with band energies (18 atoms, 36 k-points, bands at 6 k-points): 25 s on 4 vCPUs (Intel Xeon).", "r²SCAN+SOC single point with band energies (18 atoms, 36 k-points, with a search for the band edges over many further k-points): 26 s on 16 vCPUs (Intel Xeon).", "Together these used 15 vCPU-minutes."]}}